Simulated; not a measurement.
{"formula": "K2CdP2O7", "space_group": "C2/c", "property": "Seebeck coefficient against doping and temperature", "of": {"carriers": "holes"}, "method": {"name": "Boltzmann equation at a constant relaxation time, on r²SCAN's bands with spin–orbit coupling", "program": "The DFT code and BoltzTraP2 26.3.1", "known_error": "In our only tests with gaps over 1 eV in r²SCAN, on three oxides and TiCoSb, whose gaps reach 2.2 eV, it fell short of all 14 measured coefficients, typically by a third. Our checks add no k-points between the lines that a note describes, so a value can occasionally be off by several times what they show, above all where many bands cross near an edge, as in a supercell."}, "notes": ["Each mass is that of one parabolic band with as many holes and the same conductivity or Seebeck coefficient.", "The values without an axis are for grains of all orientations side by side. In so low a symmetry the axes are the conductivity's principal ones, which are found anew at each doping and temperature.", "While one sign of carrier conducts, the coefficient depends on how the relaxation time changes with energy, and not on its length. The second set of values has scattering in proportion to the density of states, which in doped crystals missed measurements by more, nearly always falling short, and sometimes had the wrong sign.", "Doping only moves the Fermi level in the static crystal's bands, which is crude at 10²¹ per cm³. Phonon drag and polarons are left out, and whether the crystal can be so doped or so heated isn't calculated.", "The remaining notes are on the crystal's structure and ground state.", "The gap in r²SCAN is typically 20 to 30% too narrow, by our tests."], "caution": "Some of these results are doubtful; see the notes after them.", "structure": {"cell": {"a": 9.766, "b": 5.56, "c": 12.806, "beta": 106.88}, "sites": [["K", "8f", 0.1497, 0.2073, 0.668], ["Cd", "4c", 0.25, 0.25, 0], ["P", "8f", 0.027, 0.2828, 0.3699], ["O", "4e", 0, 0.1554, 0.25], ["O", "8f", 0.1048, 0.4818, 0.8654], ["O", "8f", 0.1123, 0.0957, 0.4467], ["O", "8f", 0.1241, 0.3219, 0.1215]], "relaxed_in": "r²SCAN", "starting_structure": "a measured one from the Crystallography Open Database"}, "values": {"net_doping_per_cm3": [1e+18, 1e+19, 1e+20, 1e+21], "seebeck_coefficient_microvolt_per_K": {"300 K": [632, 434, 246, 110], "600 K": [757, 559, 363, 183], "900 K": [815, 617, 419, 228]}, "seebeck_coefficient_with_scattering_by_density_of_states_microvolt_per_K": {"300 K": [552, 354, 163, 15], "600 K": [666, 468, 272, 95], "900 K": [735, 537, 339, 152]}, "seebeck_coefficient_by_axis_microvolt_per_K": {"best conducting": {"300 K": [643, 446, 257, 118], "600 K": [762, 563, 367, 183], "900 K": [812, 614, 416, 222]}, "second": {"300 K": [627, 429, 241, 112], "600 K": [762, 564, 368, 191], "900 K": [819, 621, 423, 232]}, "third": {"300 K": [603, 405, 214, 63], "600 K": [728, 530, 335, 165], "900 K": [822, 624, 428, 247]}}, "conductivity_over_relaxation_time_1e18_per_ohm_m_s": {"300 K": [0.0079, 0.079, 0.74, 4.9], "600 K": [0.0044, 0.044, 0.43, 3.6], "900 K": [0.0031, 0.03, 0.3, 2.7]}, "conductivity_over_relaxation_time_by_axis_1e18_per_ohm_m_s": {"best conducting": {"300 K": [0.013, 0.13, 1.3, 9.1], "600 K": [0.0079, 0.079, 0.77, 6.6], "900 K": [0.0055, 0.055, 0.55, 5.0]}, "second": {"300 K": [0.0064, 0.063, 0.58, 3.7], "600 K": [0.0035, 0.035, 0.34, 2.9], "900 K": [0.0025, 0.025, 0.25, 2.3]}, "third": {"300 K": [0.0041, 0.041, 0.37, 1.8], "600 K": [0.0017, 0.017, 0.17, 1.2], "900 K": [0.0011, 0.011, 0.11, 0.98]}}, "fermi_level_below_the_valence_band_top_eV": {"300 K": [-0.13, -0.07, 0.0, 0.08], "600 K": [-0.33, -0.21, -0.09, 0.04], "900 K": [-0.57, -0.39, -0.21, -0.02]}, "conductivity_mass_in_electron_masses": {"300 K": [3.6, 3.6, 3.8, 5.8], "600 K": [6.4, 6.5, 6.6, 7.9], "900 K": [9.2, 9.2, 9.3, 10]}, "seebeck_mass_in_electron_masses": {"300 K": [2.9, 2.9, 3.0, 4.0], "600 K": [3.9, 3.9, 3.9, 4.1], "900 K": [4.0, 4.0, 4.0, 4.1]}, "highest_power_factor_over_relaxation_time_1e10_W_per_m_K2_s": {"300 K": 5.9, "600 K": 12, "900 K": 14}, "doping_at_that_power_factor_per_cm3": {"300 K": 7e+20, "600 K": 1e+21, "900 K": 1e+21}, "seebeck_coefficient_at_that_power_factor_microvolt_per_K": {"300 K": 127, "600 K": 183, "900 K": 228}, "gap_of_these_bands_eV": 4.76}, "ground_state": {"method": "r²SCAN", "program": "dft", "energy_above_hull_meV_per_atom": 0, "magnetic_order": "none"}, "notes_on_the_results": {"notes": ["The bands have a gap of 4.76 eV, against a gap of 4.76 eV without spin–orbit coupling.", "The sums count the calculated bands' states within 1.2 eV of the band edges, with BoltzTraP2's limit on the Fermi function's argument (fd._FD_XMAX) set to 60. For the second set, our script finds the mean squared velocity at each energy in bins of 0.005 meV, on up to eight randomly shifted k-meshes.", "BoltzTraP2 interpolated the bands from 595 k-points that symmetry leaves distinct, and misses further points near the edges by about 1 meV. The crystal's lattice planes lie up to 12.3 Å apart, so each k-point near a band edge was put on a line of 16 across the zone, at right angles to those planes. As a check, the sums were repeated with lines of half as many, and with a Fourier series that is smoother from one line to the next, each time with other random shifts. That changes the given tables of Seebeck coefficients and conductivities by 3% or less, with a coefficient's size taken as at least 86 μV/K and at most 500.", "The highest power factor is sought among the dopings of 10¹⁷ to 10²¹ per cm³ that give the coefficient the carriers' own sign, and leave the Fermi level within 0.5 eV of the gap. At 600 and 900 K it is still rising at one of those limits."]}, "run_times": {"this_property": ["r²SCAN+SOC single point with band energies, 3 runs (24 atoms, 32 k-points): from 32 s (bands at 65 k-points) to 54 s (bands at 40 k-points) on 16 vCPUs, summing to 2.0 min.", "r²SCAN+SOC single point with band energies, 3 runs (24 atoms, 32 k-points, bands at 162 k-points): 2.0 to 4.2 min each on 16 vCPUs (Intel Xeon), summing to 9.3 min.", "BoltzTraP2, band interpolation and Boltzmann transport, 3 runs (24 atoms, 14 bands): from 28 s (303 irreducible k-points) to 33 s (595 irreducible k-points) on 4 vCPUs (AMD EPYC), summing to 90 s.", "Together these used 3.1 vCPU-hours."]}}